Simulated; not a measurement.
{"formula": "KCeF5", "space_group": "Immm", "property": "band gap", "method": {"name": "HSE06, without phonons or spin–orbit coupling, but for the values that name the coupling", "program": "dft", "known_error": "In our three tests on gaps that end in an empty f level, HSE06 without spin–orbit coupling lay 0 to 1.1 eV above the measured optical gap."}, "notes": ["The change that spin–orbit coupling makes to the gap is from HSE06 made self-consistent with it.", "Coordinates of k are in the reciprocal axes of the conventional cell."], "values": {"band_gap_eV": 5.4, "gap_type": "indirect, but nearly direct", "valence_top_at": "zone-boundary point k = (0, 0, 1)", "conduction_bottom_at": "zone-boundary point k = (0.5, 0, 0.5)", "least_direct_gap_eV": 5.42, "least_direct_gap_at": "zone-boundary point k = (0, 0, 1)", "band_gap_with_spin_orbit_eV": 5.2, "gap_type_with_spin_orbit": "indirect", "least_direct_gap_with_spin_orbit_eV": 5.24}, "structure": {"cell": {"a": 4.542, "b": 7.434, "c": 9.381}, "sites": [["K", "2a", 0, 0, 0], ["Ce", "2c", 0.5, 0.5, 0], ["F", "2d", 0.5, 0, 0.5], ["F", "4h", 0, 0.287, 0.5], ["F", "4i", 0, 0, 0.2758]], "relaxed_in": "r²SCAN", "starting_structure": "a calculated one from the Alexandria database"}, "ground_state": {"method": "r²SCAN", "program": "dft", "energy_above_hull_meV_per_atom": 108, "band_gap_eV": 3.41, "magnetic_order": "none"}, "run_times": {"this_property": ["HSE06 single point with band energies (7 atoms, 45 k-points, bands at 5 k-points): 32 s on 16 vCPUs (Intel Xeon).", "r²SCAN+SOC single point with band energies (7 atoms, 45 k-points, with a search for the band edges over many further k-points): 14 s on 16 vCPUs (Intel Xeon).", "HSE06+SOC single point with band energies (7 atoms, 45 k-points, bands at 2 k-points): 2.0 min on 16 vCPUs (Intel Xeon).", "Together these used 44 vCPU-minutes."]}}